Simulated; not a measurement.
{"formula": "In3SnBi", "space_group": "C2/m", "property": "Mössbauer parameters", "of": {"nucleus": "119Sn"}, "method": {"name": "r²SCAN+rVV10", "program": "our DFT code", "known_error": "In our tests its isomer shifts missed 27 measured ones by 0.12 mm/s on average, and its splittings were typically a quarter off, and too large for tin(II)."}, "notes": ["The parameters are for atoms at rest. Velocities are for the γ ray of 23.87 keV. The splitting has the sign of eQVzz, for the excited level's tabulated quadrupole moment Q of −132 mb (Stone, IAEA, INDC(NDS)-0833, 2021).", "The isomer shift is against CaSnO₃ or SnO₂, from the density at the nucleus by a straight line that is fitted to the measured shifts of 27 sites. How well it ranks similar crystals hasn't been tested.", "Spin–orbit coupling is left out, which can move the gradients at and beside In, Sn and Bi. In our tests it moved some heavy elements' by next to nothing, and Bi's in Bi₂Se₃ by over half."], "caution": "The crystal's structure or ground state is in some doubt; see the notes after the results.", "structure": {"cell": {"a": 12.687, "b": 4.212, "c": 10.714, "beta": 100.78}, "sites": [["In", "4i", 0.1275, 0, 0.0074], ["In", "4i", 0.2705, 0, 0.7973], ["In", "4i", 0.3198, 0, 0.3987], ["Sn", "4i", 0.0788, 0, 0.41], ["Bi", "4i", 0.4816, 0, 0.2054]], "relaxed_in": "r²SCAN+rVV10", "starting_structure": "a calculated one from the Alexandria database"}, "values": {"sites": {"Sn": {"isomer_shift_mm_per_s": 2.48, "quadrupole_splitting_mm_per_s": 0.1, "Vzz_1e21_V_per_m2": -1.08, "asymmetry": 0.71, "Vzz_axis": "at 81° to its shortest bond (to Sn)"}}}, "ground_state": {"method": "r²SCAN+rVV10", "program": "our DFT code", "energy_above_hull_meV_per_atom": 55, "magnetic_order": "none"}, "repeats": [{"of": "a Mössbauer calculation", "report": ["Mössbauer parameters of ¹¹⁹Sn, by VASP in r²SCAN+rVV10, for the crystal at rest and without moments. Every atom is held where it was in our DFT code's calculation of the quadrupole splitting.", "Sn: quadrupole splitting +0.09 mm/s, from Vzz = −1.03 at 82° to its shortest bond (to Sn) and η = 0.77 (a coarser mesh of k-points changes it by 0.01 mm/s).", "Vzz is in 10²¹ V/m², and the splitting is for Q = −132 mb.", "Spin–orbit coupling is left out, which can move the gradients at and beside In, Sn and Bi.", "By ABINIT in r²SCAN, with every atom held where it was in our DFT code's calculation, the isomer shift of ¹¹⁹Sn is +2.49 mm/s at Sn. ABINIT freezes the core electrons, so it has a straight-line calibration of its own, which misses 27 measured sites by 0.12 mm/s on average.", "ABINIT's shift is for our DFT code's structure, and comes from a line of its own, fitted to nearly the same measured crystals. It leaves out the dispersion correction. The number of sites follows from the structure, which the repeat holds, so it isn't checked."]}], "notes_on_the_results": {"notes": ["At Sn, a coarser mesh of k-points changes the quadrupole splitting by 0.01 mm/s.", "By Löwdin's projections, Sn's valence shell holds 1.50 s and 2.43 p electrons, of which the p orbital along the axis of Vzz holds 0.82 electrons, and the two across it 0.80 each on average. These counts move charge from anions to cations, so they compare only between sites with like neighbours, and to about 0.03 electron. In our tests an imbalance of under 0.2 electron followed the gradient poorly. In a few test crystals an s electron was worth about +3.6 mm/s of shift, and a p electron −0.4.", "The remaining notes are on the crystal's structure and ground state.", "The crystal's relaxation moved far from the starting structure."]}, "run_times": {"this_property": ["Our DFT code, r²SCAN+rVV10 single point with electric field gradients, 2 runs (10 atoms): 19 s (675 k-points) and 46 s (1,600 k-points) on 16 vCPUs (AMD EPYC).", "Our DFT code, r²SCAN+rVV10 single point (10 atoms, 400 k-points): 23 s on 16 vCPUs (AMD EPYC).", "Together these used 23 vCPU-minutes."]}}